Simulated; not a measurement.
{"material": "amorphous SiO₂/largely crystalline HfO₂ with an oxide layer of Nd", "family": "dipole layers between amorphous silica and largely crystalline hafnia", "design": {"dopant": "Nd", "codopant": null, "share": 50}, "added_cations_1e14_per_cm2": {"Nd": 7.26}, "method": "Learned potentials made this structure. NEP89 quenched the two films, and PET-MAD relaxed them, and then, with every mass set to 25 u, melted the middle of the stack at 5000 K, held it at 3200 K for 4.5 ps, cooled it to 1400 K in 9 ps and then to 100 K, and relaxed it. r²SCAN in our DFT code at 500 eV (PAW, Γ point, dipole correction) then relaxed it for up to 12 steps, towards 0.12 eV/Å. Atoms tagged 0 stayed where the potentials put them, and those tagged 2 moved as one body. The undoped stacks' and crystalline oxides' values were calculated beforehand in our DFT code, with the same PAW files. A threshold shift is the vacuum step of a blank, which is the same stack with a layer of HfO₂, less this stack's. The learned potential is poor for open 4f shells, so it melted La in place of Nd, and only the DFT relaxation tells the two apart. There Nd is trivalent, with its 4f electrons held in the core, so their levels are left out of the gap.", "check_against_measurements": "This method missed its check: for six elements, differences between mean shifts were 0.32 V off, where 0.25 was allowed and predicting no change gives 0.44. That supports a large change's direction, and not its size. The other quantities are unchecked. No measured shift was compared for Nd.", "limits": "There is no silicon channel, gate metal or fixed charge, and the layer was put at the interface by hand. The potentials have no explicit long-range electrostatics. PET-MAD's energies favour large dipoles more than r²SCAN's do, so it probably exaggerates differences between layers. The slab's free faces can set its gap. The melt's height is fixed by an assumed volume for each oxide, which the added thickness mostly repeats.", "note": "This is one small glass. Its step scatters from glass to glass by 0.6 to 1.2 V, depending on the layer, so only the mean of many is a prediction. A state's shares are as our DFT code divides it among the atoms, and another division would give other shares.", "caution": "Some of these results are doubtful; see the notes after them.", "zero_of_the_shifts": "The blank only adds HfO₂ to HfO₂, which should shift nothing, yet its vacuum step lies 0.26 ± 0.05 V from that of the stack with no layer, for an unknown cause. So the zero of these shifts is unsure by about that much, and those from the blank were mostly more negative than the measured ones.", "threshold_shift_of_all_cells_V": {"mean": -0.508, "standard_error": 0.069, "cells": 127, "mean_from_the_stack_with_no_layer": -0.242}, "r2SCAN": {"vacuum_step_hafnia_less_silica_eV": -0.723, "slab_gap_eV": 4.056, "highest_filled_state_shares": {"O": 0.95, "Si": 0.0, "Hf": 0.03, "Nd": 0.02}, "lowest_empty_state_shares": {"O": 0.41, "Si": 0.0, "Hf": 0.57, "Nd": 0.02}, "threshold_shift_V": -0.245, "largest_force_left_eV_per_angstrom": 0.458, "dopants": {"Nd": {"effective_coordination_number": 6.09, "oxygen_bond_angstrom": 2.425, "share_of_its_oxygens_on_Si": 0.5, "share_of_its_oxygens_on_Hf": 0.61}}, "Si_O_Si_bridges": 39, "oxygens_on_one_Si": 17, "O_O_bonds": 0}, "structure_from_the_learned_potentials": {"cell_angstrom": [10.5, 10.5, 30.0], "elements": "O O O Si O O Si O O Si Si Si O O Si Si O Si O Si O Si Si Si O O Si O Si O O O Si Si O O Si O O Si O O Si O O O O O O O O O O Si O Si Si O O Si O O O O O O O O Si O O O O Hf Hf O O O O O O O O Hf Hf O O Hf O O O Hf O O O O Hf Hf O O O O Hf O Hf O O O Hf O Hf Hf O O O O O Hf Hf Hf O O O Hf Hf O O Hf O Hf O O O Hf O Hf O O O O Hf O Hf O O O O O O O Nd Nd Nd O O O O O Nd Nd O Nd Nd Nd", "tags": "01101111001111000100001000001101110101111011110100001100111001111000101021211221222121121211111111222211122221221211122112212211122222112112221111111111111111111111", "positions_angstrom": [[9.99, 1.163, 5.624], [7.084, 0.598, 11.34], [5.681, 9.586, 17.943], [6.334, 0.602, 7.413], [10.456, 8.21, 9.575], [7.452, 7.435, 12.572], [9.165, 3.454, 11.541], [2.525, 8.618, 10.342], [8.33, 4.993, 8.116], [7.31, 4.896, 9.38], [0.005, 1.567, 9.485], [4.302, 8.724, 10.045], [7.867, 8.784, 10.355], [1.375, 0.634, 9.561], [10.016, 8.405, 8.004], [2.273, 7.023, 7.234], [2.165, 5.665, 6.336], [6.979, 7.628, 11.07], [5.89, 4.426, 8.7], [10.462, 2.546, 6.413], [2.137, 4.033, 8.405], [7.879, 7.685, 6.19], [3.734, 4.138, 12.223], [8.198, 4.75, 6.499], [9.816, 9.944, 7.503], [5.176, 10.099, 6.861], [4.969, 8.501, 7.083], [7.59, 0.715, 6.395], [7.996, 0.851, 12.74], [7.02, 6.314, 10.114], [8.616, 7.689, 7.628], [2.868, 0.575, 14.542], [9.677, 4.878, 14.244], [0.941, 7.549, 10.698], [2.608, 6.528, 8.759], [8.029, 3.94, 10.483], [9.007, 10.452, 6.178], [0.451, 4.048, 14.911], [3.387, 4.566, 10.629], [7.85, 10.376, 10.109], [5.372, 5.724, 15.975], [3.49, 7.952, 6.639], [4.081, 9.284, 17.931], [0.7, 7.873, 12.203], [9.264, 0.592, 9.824], [9.298, 10.426, 12.662], [8.546, 9.016, 5.427], [9.749, 4.558, 12.576], [6.987, 0.029, 8.778], [0.841, 7.789, 7.283], [8.214, 6.169, 5.656], [1.482, 3.083, 6.052], [4.217, 5.534, 12.941], [2.968, 9.484, 14.916], [6.249, 7.796, 6.345], [5.566, 3.624, 7.301], [2.317, 5.156, 9.609], [5.338, 8.171, 11.155], [10.399, 2.737, 10.656], [2.477, 4.132, 6.82], [10.492, 2.224, 7.995], [8.568, 2.377, 12.586], [2.277, 0.448, 12.022], [4.047, 10.358, 10.163], [2.328, 3.784, 12.979], [5.664, 2.043, 7.614], [4.088, 3.887, 6.673], [4.992, 8.235, 8.672], [2.408, 10.403, 10.566], [6.736, 4.058, 6.252], [1.136, 5.918, 10.499], [9.41, 3.754, 6.069], [3.525, 0.258, 22.56], [8.61, 0.249, 20.364], [2.113, 5.514, 23.044], [2.301, 1.87, 20.86], [1.147, 7.327, 19.496], [8.734, 2.016, 24.524], [8.735, 9.012, 24.525], [2.265, 9.103, 21.01], [0.998, 0.265, 22.759], [6.249, 3.766, 22.76], [0.676, 9.015, 24.571], [4.462, 5.7, 17.682], [10.029, 0.264, 24.152], [0.911, 10.263, 18.179], [1.007, 3.774, 19.349], [2.114, 9.014, 23.045], [6.002, 4.317, 18.182], [8.734, 5.516, 24.527], [4.828, 8.454, 20.531], [6.503, 3.795, 20.012], [7.291, 1.871, 20.862], [9.508, 8.95, 16.697], [7.099, 5.525, 20.941], [1.642, 8.522, 14.87], [6.373, 7.266, 20.148], [10.017, 0.58, 17.079], [8.777, 7.259, 22.567], [3.484, 9.012, 24.518], [8.777, 0.26, 22.568], [0.675, 2.015, 24.572], [3.116, 7.292, 20.366], [7.314, 9.155, 20.899], [9.865, 3.645, 20.448], [6.25, 0.267, 22.759], [3.524, 3.762, 22.561], [0.996, 3.764, 22.756], [4.777, 7.264, 24.146], [3.381, 10.34, 18.968], [7.365, 9.015, 23.052], [2.112, 2.015, 23.044], [10.172, 9.457, 20.596], [5.923, 2.015, 24.573], [8.392, 3.77, 19.181], [4.669, 5.882, 19.887], [0.164, 2.456, 17.113], [4.776, 0.263, 24.145], [10.029, 3.764, 24.15], [1.116, 4.214, 17.271], [2.379, 5.796, 16.363], [0.999, 7.264, 22.758], [6.25, 7.266, 22.761], [2.966, 3.732, 20.18], [4.777, 3.764, 24.145], [5.924, 5.514, 24.573], [8.499, 7.564, 19.106], [7.574, 8.685, 17.511], [7.393, 7.844, 15.75], [7.364, 2.015, 23.051], [3.482, 2.013, 24.515], [3.484, 5.516, 24.516], [0.677, 5.513, 24.571], [10.029, 7.264, 24.15], [3.142, 4.18, 18.193], [9.935, 7.378, 20.505], [3.526, 7.26, 22.56], [10.329, 0.448, 15.141], [2.37, 5.485, 21.004], [8.774, 3.763, 22.568], [7.364, 5.515, 23.053], [5.924, 9.017, 24.572], [1.352, 0.154, 20.076], [10.18, 1.529, 20.339], [3.565, 7.699, 18.268], [8.245, 4.664, 14.904], [6.308, 7.036, 18.164], [8.327, 0.132, 18.331], [4.782, 2.766, 20.182], [3.391, 9.423, 16.49], [5.752, 7.019, 14.181], [2.011, 5.995, 14.016], [0.99, 1.787, 13.705], [10.031, 5.505, 20.974], [6.904, 0.611, 13.873], [10.272, 5.603, 17.428], [10.187, 6.421, 14.413], [4.185, 8.872, 14.015], [4.978, 0.374, 20.552], [1.032, 7.73, 17.208], [4.696, 2.853, 12.264], [4.774, 0.708, 12.898], [9.582, 8.693, 14.15], [7.867, 5.276, 17.064]]}, "structure_after_r2SCAN": {"cell_angstrom": [10.5, 10.5, 30.0], "elements": "O O O Si O O Si O O Si Si Si O O Si Si O Si O Si O Si Si Si O O Si O Si O O O Si Si O O Si O O Si O O Si O O O O O O O O O O Si O Si Si O O Si O O O O O O O O Si O O O O Hf Hf O O O O O O O O Hf Hf O O Hf O O O Hf O O O O Hf Hf O O O O Hf O Hf O O O Hf O Hf Hf O O O O O Hf Hf Hf O O O Hf Hf O O Hf O Hf O O O Hf O Hf O O O O Hf O Hf O O O O O O O Nd Nd Nd O O O O O Nd Nd O Nd Nd Nd", "tags": "01101111001111000100001000001101110101111011110100001100111001111000101021211221222121121211111111222211122221221211122112212211122222112112221111111111111111111111", "positions_angstrom": [[9.99, 1.163, 5.624], [6.835, 0.826, 11.2], [5.606, 9.463, 17.899], [6.334, 0.602, 7.413], [10.42, 8.186, 9.576], [7.346, 7.399, 12.522], [9.164, 3.421, 11.466], [2.453, 8.596, 10.368], [8.33, 4.993, 8.116], [7.31, 4.896, 9.38], [-0.024, 1.553, 9.469], [4.254, 8.687, 10.047], [7.707, 8.794, 10.283], [1.324, 0.579, 9.518], [10.016, 8.405, 8.004], [2.273, 7.023, 7.234], [2.165, 5.665, 6.336], [6.909, 7.615, 11.005], [5.89, 4.426, 8.7], [10.462, 2.546, 6.413], [2.137, 4.033, 8.405], [7.879, 7.685, 6.19], [3.665, 4.205, 12.179], [8.198, 4.75, 6.499], [9.816, 9.944, 7.503], [5.176, 10.099, 6.861], [4.969, 8.501, 7.083], [7.59, 0.715, 6.395], [7.794, 0.892, 12.603], [7.032, 6.297, 10.093], [8.616, 7.689, 7.628], [2.792, 0.579, 14.504], [9.521, 4.871, 14.106], [0.93, 7.543, 10.679], [2.608, 6.528, 8.759], [7.984, 3.869, 10.444], [9.007, 10.452, 6.178], [0.356, 4.056, 14.64], [3.425, 4.523, 10.552], [7.794, 10.417, 10.191], [5.238, 5.699, 15.522], [3.49, 7.952, 6.639], [4.027, 9.11, 17.55], [0.611, 7.805, 12.19], [9.198, 0.644, 9.798], [8.734, 10.151, 12.195], [8.546, 9.016, 5.427], [9.625, 4.635, 12.439], [6.987, 0.029, 8.778], [0.841, 7.789, 7.283], [8.214, 6.169, 5.656], [1.482, 3.083, 6.052], [3.949, 5.706, 12.802], [2.981, 9.461, 14.649], [6.249, 7.796, 6.345], [5.566, 3.624, 7.301], [2.33, 5.146, 9.597], [5.256, 8.038, 11.13], [10.421, 2.771, 10.588], [2.477, 4.132, 6.82], [10.492, 2.224, 7.995], [8.714, 2.267, 12.521], [2.182, 0.557, 11.978], [3.995, 10.316, 10.202], [2.243, 3.776, 12.846], [5.664, 2.043, 7.614], [4.088, 3.887, 6.673], [4.992, 8.235, 8.672], [2.35, 10.408, 10.571], [6.736, 4.058, 6.252], [1.175, 5.91, 10.523], [9.41, 3.754, 6.069], [3.348, -0.042, 22.026], [8.476, -0.023, 19.858], [1.935, 5.215, 22.511], [2.129, 1.589, 20.357], [0.982, 7.037, 19.0], [8.556, 1.716, 23.99], [8.558, 8.712, 23.992], [2.064, 8.816, 20.493], [0.82, -0.035, 22.225], [6.071, 3.466, 22.226], [0.498, 8.716, 24.037], [4.28, 5.542, 17.165], [9.852, -0.036, 23.618], [0.778, 9.928, 17.656], [0.857, 3.406, 18.807], [1.936, 8.715, 22.511], [5.846, 4.15, 17.733], [8.557, 5.216, 23.993], [4.613, 8.223, 20.123], [6.349, 3.498, 19.505], [7.094, 1.547, 20.332], [9.365, 8.749, 16.234], [6.9, 5.256, 20.399], [1.734, 8.425, 14.791], [6.129, 7.042, 19.676], [9.924, 0.313, 16.555], [8.599, 6.959, 22.033], [3.306, 8.712, 23.984], [8.6, -0.04, 22.034], [0.497, 1.716, 24.038], [2.914, 7.029, 19.857], [7.177, 8.854, 20.354], [9.744, 3.373, 19.94], [6.072, -0.033, 22.225], [3.346, 3.462, 22.028], [0.818, 3.465, 22.223], [4.599, 6.965, 23.612], [3.212, 10.164, 18.498], [7.188, 8.716, 22.518], [1.934, 1.716, 22.51], [10.004, 9.162, 20.06], [5.745, 1.715, 24.039], [8.252, 3.48, 18.677], [4.484, 5.723, 19.352], [0.486, 2.056, 16.309], [4.599, -0.036, 23.611], [9.852, 3.464, 23.617], [1.067, 3.992, 16.784], [2.253, 5.637, 15.991], [0.821, 6.964, 22.224], [6.073, 6.966, 22.227], [2.806, 3.421, 19.66], [4.599, 3.464, 23.612], [5.746, 5.214, 24.04], [8.445, 7.224, 18.477], [7.42, 8.591, 17.102], [7.089, 8.139, 15.264], [7.186, 1.716, 22.517], [3.304, 1.713, 23.981], [3.306, 5.216, 23.982], [0.499, 5.214, 24.037], [9.852, 6.964, 23.617], [3.033, 3.938, 17.705], [9.76, 7.086, 19.965], [3.348, 6.96, 22.026], [9.999, 0.217, 14.592], [2.217, 5.178, 20.47], [8.597, 3.463, 22.034], [7.187, 5.216, 22.519], [5.746, 8.717, 24.039], [1.219, -0.128, 19.549], [10.027, 1.253, 19.834], [3.386, 7.572, 17.779], [8.137, 4.493, 14.764], [6.16, 6.912, 17.675], [8.24, -0.03, 17.818], [4.629, 2.485, 19.656], [3.919, 9.275, 15.974], [5.436, 7.217, 13.877], [1.753, 5.986, 13.681], [0.991, 1.821, 13.818], [9.899, 5.216, 20.485], [6.738, 0.778, 13.781], [10.138, 5.276, 17.073], [9.978, 6.42, 14.376], [3.999, 9.02, 13.448], [4.878, 0.111, 20.056], [0.754, 7.445, 16.751], [4.751, 3.044, 12.352], [4.661, 0.864, 12.803], [9.195, 8.573, 13.827], [7.75, 5.166, 16.858]]}, "notes_on_the_results": {"known_limit": "Where our DFT code holds a lanthanide's 4f shell in the core, it uses pslibrary's PAW files with an added f projector. That projector was set by agreement with VASP, so a repeat in VASP isn't wholly independent. "}, "run_times": ["melt and quench of 2 cells with the learned potential PET-MAD, 64 runs (164 atoms): 2,869 to 5,592 s each on 4 vCPUs (AMD EPYC, Intel Xeon).", "r²SCAN relaxation in our DFT code, 127 runs (164 atoms): 146 to 1,504 s each on 16 vCPUs (AMD EPYC, Intel Xeon).", "HSE06 single point in our DFT code, 4 runs (164 atoms): 504 to 680 s each on 16 vCPUs (AMD EPYC, Intel Xeon)."]}